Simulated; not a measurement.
{"formula": "TaFe2Pt8", "space_group": "C2/m", "property": "plasma frequency and Fermi velocity", "method": {"name": "r²SCAN", "program": "The DFT code and BoltzTraP2 26.3.1", "known_error": "In our tests on 28 metals, its plasma frequencies missed the measured ones by 13% in the median and were mostly too high, most of all in the magnets Fe and FeSn, at 1.7 and 2.6 times the measured."}, "notes": ["BoltzTraP2 interpolated the bands from 2740 irreducible k-points. The sums over the Fermi surface are at 300 K, without spin–orbit coupling. The plasma frequency is Drude's, unscreened. All electrons are taken to have one mean free path λ, which isn't calculated. Correlations that make electrons heavier are left out.", "These are the figures of the magnetic order that is given, and can change much with that order.", "The remaining notes are on the crystal's structure and ground state.", "r²SCAN puts the magnetic metals Cr, Fe and Co too low in energy beside many of their compounds, so one that has been made can seem unstable, most of all where that element is among its competing phases.", "r²SCAN can give a metal moments that are too large, or that the real one lacks, and can choose the wrong order."], "structure": {"cell": {"a": 14.027, "b": 3.944, "c": 6.267, "beta": 107.53}, "sites": [["Ta", "2a", 0, 0, 0], ["Fe", "4i", 0.2795, 0, 0.3552], ["Pt", "4i", 0.104, 0, 0.4525], ["Pt", "4i", 0.1817, 0, 0.9184], ["Pt", "4i", 0.3603, 0, 0.812], ["Pt", "4i", 0.4564, 0, 0.2732]], "relaxed_in": "r²SCAN", "starting_structure": "a calculated one from the Alexandria database"}, "values": {"plasma_frequency_eV": 2.92, "rms_fermi_velocity_1e5_m_per_s": 2.73, "resistivity_times_mean_free_path_1e-16_ohm_m2": 17.9, "lowest_plasma_frequency_eV": 2.74, "highest_plasma_frequency_eV": 3.03, "resistivity_times_mean_free_path_along_best_axis_1e-16_ohm_m2": 15.2, "resistivity_times_mean_free_path_along_worst_axis_1e-16_ohm_m2": 21.6, "spin_polarisation_of_current_percent": 12}, "ground_state": {"method": "r²SCAN", "program": "dft", "energy_above_hull_meV_per_atom": 47, "magnetic_order": "ferromagnetic"}, "notes_on_the_results": {"notes": ["The plasma frequency is 3.03 eV along b, 2.98 at 14° from c and 2.74 at 14° from the normal to the bc plane, with a root mean square of 2.92.", "The resistivity times λ is 15.2 × 10⁻¹⁶ Ω m² along b, 18.0 at 21° from [10−1] and 21.6 at 22° from [101], with a harmonic mean of 17.9.", "The mean plasma frequency is 2.19 eV for the majority spin and 1.94 eV for the minority spin, which add in squares. In these sums the two spins have 0.34 and 0.32 states per eV and atom, with root-mean-square velocities of 2.83 and 2.61 × 10⁵ m/s. With one relaxation time, the current's spin polarisation is 12%, in favour of the majority spin."]}, "run_times": {"this_property": ["r²SCAN single point with band energies, 15 runs (11 atoms, 640 k-points, spin-polarised): from 37 s (bands at 316 k-points) to 72 s (bands at 320 k-points) on 16 vCPUs, summing to 12 min.", "BoltzTraP2, band interpolation and Boltzmann transport, 4 runs (11 atoms, 15 bands): from 6 s (128 irreducible k-points) to 48 s (2,740 irreducible k-points) on 4 vCPUs (AMD EPYC), summing to 70 s.", "Together these used 3.4 vCPU-hours."]}}